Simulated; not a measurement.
{"formula": "Pb2PdCl6", "space_group": "P2_1/c", "property": "Seebeck coefficient against doping and temperature", "of": {"carriers": "electrons"}, "method": {"name": "Boltzmann equation at a constant relaxation time, on r²SCAN's bands with spin–orbit coupling and without rVV10", "program": "The DFT code and BoltzTraP2 26.3.1", "known_error": "In our only tests with gaps over 1 eV in r²SCAN, on three oxides and TiCoSb, whose gaps reach 2.2 eV, it fell short of all 14 measured coefficients, typically by a third. Our checks add no k-points between the lines that a note describes, so a value can occasionally be off by several times what they show, above all where many bands cross near an edge, as in a supercell."}, "notes": ["Each mass is that of one parabolic band with as many electrons and the same conductivity or Seebeck coefficient.", "The values without an axis are for grains of all orientations side by side. In so low a symmetry the axes are the conductivity's principal ones, which are found anew at each doping and temperature.", "While one sign of carrier conducts, the coefficient depends on how the relaxation time changes with energy, and not on its length. The second set of values has scattering in proportion to the density of states, which in doped crystals missed measurements by more, nearly always falling short, and sometimes had the wrong sign.", "The highest power factor is sought among the dopings of 10¹⁷ to 10²¹ per cm³ that give the coefficient the carriers' own sign, and leave the Fermi level within 0.5 eV of the gap.", "Doping only moves the Fermi level in the static crystal's bands, which is crude at 10²¹ per cm³. Phonon drag and polarons are left out, and whether the crystal can be so doped or so heated isn't calculated.", "The remaining notes are on the crystal's structure and ground state.", "In our tests on compounds of Rh, Ir, Pd, Pt or Au with oxygen or a halogen, the gap in r²SCAN+rVV10 was typically 30 to 50% narrower than HSE06's, which may itself be too wide."], "caution": "Some of these results are doubtful; see the notes after them.", "values": {"net_doping_per_cm3": [1e+18, 1e+19, 1e+20, 1e+21], "seebeck_coefficient_microvolt_per_K": {"300 K": [-742, -543, -345, -149], "600 K": [-771, -573, -374, -169], "900 K": [-749, -579, -380, -174]}, "seebeck_coefficient_with_scattering_by_density_of_states_microvolt_per_K": {"300 K": [-695, -497, -301, -121], "600 K": [-761, -562, -364, -165], "900 K": [-713, -579, -381, -178]}, "seebeck_coefficient_by_axis_microvolt_per_K": {"best conducting": {"300 K": [-753, -554, -356, -158], "600 K": [-777, -578, -379, -174], "900 K": [-748, -583, -384, -177]}, "second": {"300 K": [-741, -542, -345, -149], "600 K": [-771, -572, -373, -168], "900 K": [-751, -579, -380, -173]}, "third": {"300 K": [-691, -493, -294, -92], "600 K": [-734, -536, -337, -131], "900 K": [-743, -552, -353, -147]}}, "conductivity_over_relaxation_time_1e18_per_ohm_m_s": {"300 K": [0.0056, 0.056, 0.55, 4.7], "600 K": [0.0033, 0.033, 0.33, 2.9], "900 K": [0.0024, 0.023, 0.23, 2.1]}, "conductivity_over_relaxation_time_by_axis_1e18_per_ohm_m_s": {"best conducting": {"300 K": [0.0085, 0.084, 0.84, 7.5], "600 K": [0.0054, 0.054, 0.53, 4.8], "900 K": [0.0039, 0.038, 0.38, 3.4]}, "second": {"300 K": [0.0065, 0.065, 0.64, 5.5], "600 K": [0.0039, 0.039, 0.38, 3.4], "900 K": [0.0028, 0.027, 0.27, 2.4]}, "third": {"300 K": [0.0018, 0.018, 0.17, 1.2], "600 K": [0.00075, 0.0075, 0.073, 0.58], "900 K": [0.00046, 0.0045, 0.044, 0.37]}}, "undoped_seebeck_coefficient_microvolt_per_K": {"900 K": 268}, "undoped_seebeck_coefficient_with_scattering_by_density_of_states_microvolt_per_K": {"900 K": 588}, "undoped_seebeck_coefficient_by_axis_microvolt_per_K": {"best conducting": {"900 K": 331}, "second": {"900 K": 224}, "third": {"900 K": null}}, "undoped_conductivity_over_relaxation_time_1e18_per_ohm_m_s": {"900 K": 0.0006}, "undoped_conductivity_over_relaxation_time_by_axis_1e18_per_ohm_m_s": {"best conducting": {"900 K": 0.0011}, "second": {"900 K": 0.00065}, "third": {"900 K": 6e-05}}, "undoped_carriers_of_each_sign_per_cm3": {"900 K": 9.2e+16}, "fermi_level_above_the_conduction_band_bottom_eV": {"300 K": [-0.17, -0.11, -0.05, 0.02], "600 K": [-0.39, -0.27, -0.15, -0.02], "900 K": [-0.62, -0.44, -0.26, -0.07]}, "conductivity_mass_in_electron_masses": {"300 K": [5.0, 5.0, 5.1, 5.9], "600 K": [8.4, 8.5, 8.6, 9.6], "900 K": [12, 12, 12, 14]}, "seebeck_mass_in_electron_masses": {"300 K": [6.8, 6.8, 6.8, 6.0], "600 K": [4.3, 4.3, 4.2, 3.6], "900 K": [3.0, 3.0, 3.0, 2.5]}, "highest_power_factor_over_relaxation_time_1e10_W_per_m_K2_s": {"300 K": 11, "600 K": 8.7, "900 K": 6.5}, "doping_at_that_power_factor_per_cm3": {"300 K": 6e+20, "600 K": 7e+20, "900 K": 7e+20}, "seebeck_coefficient_at_that_power_factor_microvolt_per_K": {"300 K": -188, "600 K": -201, "900 K": -206}, "gap_of_these_bands_eV": 1.56}, "structure": {"cell": {"a": 8.964, "b": 6.192, "c": 8.146, "beta": 90.85}, "sites": [["Pb", "4e", 0.2785, 0.0508, 0.6208], ["Pd", "2a", 0, 0, 0], ["Cl", "4e", 0.0487, 0.1923, 0.3483], ["Cl", "4e", 0.2457, 0.6106, 0.4717], ["Cl", "4e", 0.4385, 0.1369, 0.3282]], "relaxed_in": "r²SCAN+rVV10", "starting_structure": "a calculated one from the Materials Project"}, "ground_state": {"method": "r²SCAN+rVV10", "program": "dft", "energy_above_hull_meV_per_atom": 4, "magnetic_order": "none"}, "notes_on_the_results": {"notes": ["The undoped crystal's own electrons and holes change the coefficient by 10 μV/K or more up to 10¹⁸ per cm³ at 900 K, and the second set's often at heavier doping and lower temperature too. Those values hang on the gap, and on giving electrons and holes the same relaxation time. r²SCAN usually makes a gap too narrow. HSE06 gives these bands a gap of 2.83 eV.", "The electrons are so heavy that they may hop rather than move in bands, which the calculation assumes.", "The bands have a gap of 1.56 eV, against a gap of 1.60 eV without spin–orbit coupling.", "Within 0.3 eV of their bottom, the conduction bands have minima at the zone-boundary point k = (0.5, 0.5, 0) (one valley, shared by 2 bands) and at the zone-boundary point k = (0.5, 0, −0.5) (one valley, 0.05 eV higher). Here k is in the reciprocal axes of the conventional cell. Valleys with a barrier of under 15 meV between them count as one. Where two bands cross, the interpolation can make the crossing look like a valley.", "The sums count the calculated bands' states within 1.2 eV of the band edges, with BoltzTraP2's limit on the Fermi function's argument (fd._FD_XMAX) set to 60. For the second set, our script finds the mean squared velocity at each energy in bins of 0.005 meV, on up to eight randomly shifted k-meshes.", "BoltzTraP2 interpolated the bands from 377 k-points that symmetry leaves distinct, and misses further points near the edges by about 1 meV. The crystal's lattice planes lie up to 9.0 Å apart, so each k-point near a band edge was put on a line of 12 across the zone, at right angles to those planes. As a check, the sums were repeated with lines of half as many, and with a Fourier series that is smoother from one line to the next, each time with other random shifts. That changes the given tables of Seebeck coefficients and conductivities by 5% or less, with a coefficient's size taken as at least 86 μV/K and at most 500. Any that it changes by over 5%, or doesn't give, is null, as is an axis's coefficient wherever its conductivity is. So is any mass or power factor that rests on one, or itself changes by over 10%, or whose best doping isn't settled.", "The undoped values hang on the gap, and the coefficient above all on the assumption that electrons and holes have the same relaxation time. At 900 K they hold only for a perfect crystal, since a real one's defects can outnumber so few carriers. At 300 and 600 K so few carriers cross the gap that they aren't given."]}, "run_times": {"this_property": ["r²SCAN single point (18 atoms, 24 k-points): 14 s on 4 vCPUs (AMD EPYC).", "r²SCAN single point (18 atoms, 90 k-points): 10 s on 16 vCPUs (AMD EPYC).", "r²SCAN single point with band energies, 2 runs (18 atoms, 24 k-points): 13 s (bands at 45 k-points) and 15 s (bands at 74 k-points) on 16 vCPUs (AMD EPYC).", "r²SCAN+SOC single point with band energies, 2 runs (18 atoms, 24 k-points): 30 s (bands at 30 k-points) and 2.5 min (bands at 169 k-points) on 16 vCPUs (Intel Xeon).", "r²SCAN+SOC single point with band energies (18 atoms, 24 k-points, bands at 224 k-points): 5.3 min on 16 vCPUs (Intel Xeon).", "BoltzTraP2, band interpolation and Boltzmann transport, 3 runs (18 atoms, 12 bands): from 8 s (194 irreducible k-points) to 9 s (377 irreducible k-points) on 4 vCPUs (AMD EPYC), summing to 26 s.", "BoltzTraP2, band interpolation and search for valleys (18 atoms, 12 bands, 159 irreducible k-points): 2 s on 4 vCPUs (AMD EPYC).", "Together these used 2.4 vCPU-hours."]}}